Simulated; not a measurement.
{"formula": "CaAgScF6", "space_group": "P4_2nm", "property": "electronic permittivity and Born charges", "method": {"name": "HSE06 perturbation theory, with the ions held, on the structure from r²SCAN", "program": "dft", "known_error": "In our tests of HSE06 on 19 crystals without moments, the electronic permittivity was typically 2% from the measured one, and at worst 35% too low."}, "notes": ["The indices and the reflectance, at normal incidence, hold well below the gap and above the vibrations, and the polarisability is by Clausius and Mossotti's relation. A single permittivity is a mean over directions, and the single index and the reflectance follow from the mean electronic permittivity. The principal indices are listed lowest first, and the birefringence is their spread.", "Tensors have x along a and y in the plane of a and b, and a Born tensor is that of the atom at its site's listed position, with a row for each direction of the field. An element's sites are numbered in the structure's order.", "The structure's stability wasn't tested in HSE06.", "The remaining notes are on the crystal's structure and ground state.", "r²SCAN puts Cu's and Ag's filled d levels too high, so such a compound's gap is typically 1 to 2 eV too narrow, and can close."], "structure": {"cell": {"a": 5.17, "c": 10.36}, "sites": [["Ag", "2a", 0, 0, 0], ["Ca", "2a", 0, 0, 0.3291], ["Sc", "2a", 0, 0, 0.6652], ["F", "4c", 0.1759, 0.1759, 0.5127], ["F", "4c", 0.196, 0.196, 0.8029], ["F", "4c", 0.2245, 0.2245, 0.1786]], "relaxed_in": "r²SCAN", "starting_structure": "a calculated one from the Alexandria database"}, "values": {"electronic_permittivity": 2.19, "refractive_index": 1.48, "principal_refractive_indices": [1.47, 1.47, 1.497], "birefringence": 0.027, "reflectance_below_the_gap": 0.037, "electronic_polarisability_Å3_per_formula_unit": 9.37, "electronic_permittivity_tensor": [[2.16, 0, 0], [0, 2.16, 0], [0, 0, 2.24]], "born_charges_e": [{"site": "Ag", "mean": 1.32, "tensor": [[1.29, -0.14, 0], [-0.14, 1.29, 0], [0, 0, 1.38]]}, {"site": "Ca", "mean": 2.42, "tensor": [[2.34, -0.13, 0], [-0.13, 2.34, 0], [0, 0, 2.57]]}, {"site": "Sc", "mean": 3.55, "tensor": [[3.48, -0.19, 0], [-0.19, 3.48, 0], [0, 0, 3.7]]}, {"site": "F1", "mean": -1.2, "tensor": [[-1.09, -0.4, 0.2], [-0.4, -1.09, 0.2], [0.17, 0.17, -1.43]]}, {"site": "F2", "mean": -1.22, "tensor": [[-1.15, -0.44, -0.2], [-0.44, -1.15, -0.2], [-0.21, -0.21, -1.37]]}, {"site": "F3", "mean": -1.22, "tensor": [[-1.32, -0.62, 0.05], [-0.62, -1.32, 0.05], [0.02, 0.02, -1.03]]}]}, "ground_state": {"method": "r²SCAN", "program": "dft", "energy_above_hull_meV_per_atom": 41, "magnetic_order": "none"}, "run_times": {"this_property": ["HSE06 single point (18 atoms, 8 k-points): 11 s on 16 vCPUs (Intel Xeon).", "HSE06 DFPT permittivity and Born charges with their ground state (18 atoms, 8 k-points, further k-points of its own for the field's response): 33 s on 16 vCPUs (Intel Xeon).", "Together these used 12 vCPU-minutes."]}}